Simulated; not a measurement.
{"formula": "Ba2YTaO6", "space_group": "I4/m", "property": "point defect", "of": {"defect": "Ba on Y's site"}, "method": {"name": "HSE06 supercell at one k-point, with the atoms held where r²SCAN left them after a search in PBEsol, and corrected for its size", "program": "VASP 6.6.1, with our DFT code for the band gap and the permittivities, and pydefect 0.10.1 for the correction", "known_error": "This sort of defect wasn't checked systematically, but donors' levels deeper than 0.1 eV were 0.3 eV from measured ones on average, and anion vacancies' 0.5 eV; it binds localised holes less deeply than our study in r²SCAN, by up to 2 eV in the widest gaps."}, "notes": ["Charges from +3 to −1 were calculated, in a supercell of 60 atoms whose images lie 10.3 Å apart. There, at one mean-value k-point, away from Γ, VASP relaxed 16 defect structures with PBEsol, and then, with r²SCAN, the best at each charge that the defect held. A relaxation stops, often at its first step in the second functional, once it is predicted to gain under 4 meV more in the first or 8 meV in the second, and that gain is counted. One that runs out of steps may have up to 50 meV left. The size correction (after Kumagai and Oba) uses a static permittivity of 34 to 36 by axis.", "This Ba has no valence electron left to give once the defect's charge is −1, so at +1 the further holes are on the host's atoms. Only the nearest neighbours are listed, so longer bonds may be left out.", "The remaining notes are on the crystal's structure and ground state.", "In a wide-gap oxide of Ti, V, Nb, Ta, Mo or W, the gap in r²SCAN is typically 0 to 15% below the measured edge of absorption, by our tests."], "caution": "Some of these results are doubtful; see the notes after them.", "structure": {"cell": {"a": 5.965, "c": 8.48}, "sites": [["Ba", "4d", 0, 0.5, 0.25], ["Y", "2a", 0, 0, 0], ["Ta", "2b", 0, 0, 0.5], ["O", "4e", 0, 0, 0.2645], ["O", "8h", 0.2394, 0.29, 0]], "relaxed_in": "r²SCAN", "starting_structure": "a calculated one from the Materials Project"}, "values": {"host_band_gap_eV": 5.06, "stable_charges": [1, 0, -1], "transition_levels": [{"charges": "+1/0", "above_valence_band_eV": 0.56, "below_conduction_band_eV": 4.5}, {"charges": "0/-1", "above_valence_band_eV": 0.88, "below_conduction_band_eV": 4.19}]}, "ground_state": {"method": "r²SCAN", "program": "our DFT code", "energy_above_hull_meV_per_atom": 0, "magnetic_order": "none"}, "notes_on_the_results": {"notes": ["VASP then ran HSE06 on four of the defect's structures and on the perfect cell, with the atoms held. Those are the states that were stable in r²SCAN or might become so, and the hybrid hasn't tested any other charge. The valence-band top is the perfect cell's highest level, moved by r²SCAN's step from its k-point to the true top, and the gap of 5.1 eV is HSE06's by our DFT code. These values leave out spin–orbit coupling, which narrows the ground state's gap by 0.07 eV.", "As the Fermi level rises through the gap, the defect's charge goes from +1 to 0, then −1. (+1/0) lies 0.56 eV above the valence-band top and 4.50 eV below the conduction-band bottom. (0/−1) lies 0.88 eV above the valence-band top and 4.19 eV below the conduction-band bottom.", "Counting from the valence-band top, the study from r²SCAN's energies, in the same gap, has (+1/0) unsettled at 0.33 eV; (0/−1) at 1.14 eV. That study's energy at a charge of 0 isn't plain r²SCAN's, whose self-interaction tends to spread a carrier. The trapped hole's energy is taken from its orbital, as calculated in the same structure without that carrier.", "At a charge of −1, it has 6 O at 2.42 to 2.47 Å, where Y had 6 O at 2.24 Å. At a charge of 0, with one unpaired electron and 88% of the atoms' spin on two O, it has 6 O at 2.44 to 2.68 Å, where Y had 6 O at 2.24 Å, and lies 0.4 Å off the site, and one O atom has moved 1.0 Å away from the defect's site. At a charge of +1, it has 6 O at 2.44 to 2.87 Å, where Y had 6 O at 2.24 Å, and lies 0.6 Å off the site, and one O atom has moved 2.2 Å off its site, and two O have formed a bond of 1.52 Å.", "At a charge of +1, HSE06 leaves a force of 1.1 eV/Å, net of any in the perfect cell, on an atom, so that state might gain up to some tenths of an eV by relaxing. With self-interaction taken out, the study in r²SCAN traps a hole 1.14 eV from the valence-band top, at a charge of 0. Methods can differ by half an eV or more on such a carrier, even on one structure.", "At a charge of −1 at least one starting structure didn't settle, or rearranged the whole cell, and is left out.", "In the study in r²SCAN, the last hole at a charge of +1 is bound hardly more deeply, if at all, than one that traps itself in the perfect crystal, which gains 0.49 eV with its self-interaction avoided. So it may belong or pass to the host, and that charge may not be stable. In such a compound of Ta, HSE06's gap may be too wide as well as too narrow, and the levels' depths err with it."]}, "run_times": {"this_property": ["Our DFT code, HSE06 single point with band energies (10 atoms, 4×4×4 k-mesh, bands at 2 k-points): 33 s on 16 vCPUs (Intel Xeon).", "Our DFT code, r²SCAN single point with band energies (10 atoms, 5×5×5 k-mesh, bands at 4 k-points): 14 s on 4 vCPUs (Intel Xeon).", "Our DFT code, r²SCAN DFPT Γ-point phonons, permittivity and Born charges with their ground state (10 atoms, 4×4×4 k-mesh, further k-points of its own for the field's response): 20 s on 16 vCPUs (AMD EPYC).", "pydefect, finite-size charge corrections, 25 runs: 2 to 4 s each on 4 vCPUs (AMD EPYC), summing to 64 s.", "Its runs, timed or not, include those on the perfect crystal, and the semilocal search for the defect's structures."]}}